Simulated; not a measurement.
{"formula": "BaFeN3", "space_group": "C2/m", "property": "altermagnetism and spin splitting", "method": {"name": "r²SCAN", "program": "dft", "known_error": "Its classing of a given order agreed with a second analysis for all 137 antiferromagnets in our tests, so it is as sure as the calculated order and structure."}, "notes": ["These values belong to the calculated collinear order, which may well not be the real one, and another order would have others.", "The remaining notes are on the crystal's structure and ground state.", "r²SCAN can give a metal moments that are too large, or that the real one lacks, and can choose the wrong order."], "caution": "The crystal's structure or ground state is in some doubt; see the notes after the results.", "structure": {"cell": {"a": 11.74, "b": 4.223, "c": 7.668, "beta": 98.28}, "sites": [["Ba", "4i", 0.1841, 0, 0.2777], ["Fe", "4i", 0.4688, 0, 0.3528], ["N", "4i", 0.363, 0, 0.9847], ["N", "4i", 0.3835, 0, 0.5304], ["N", "4i", 0.411, 0, 0.1296]], "relaxed_in": "r²SCAN", "starting_structure": "a calculated one from the Alexandria database"}, "values": {"is_altermagnet": false, "largest_spin_moment_within_a_sphere_μB": 2.0}, "ground_state": {"method": "r²SCAN", "program": "dft", "energy_above_hull_meV_per_atom": 146, "magnetic_order": "antiferromagnetic"}, "notes_on_the_results": {"notes": ["In the calculated order, spins are opposed in all of the Fe–Fe pairs at 2.27 Å. The real crystal's pattern can be another.", "It isn't an altermagnet, since a translation takes one spin's atoms to the other's, which makes the two spins' bands the same at every k-point. None of the orders that were searched is one.", "The remaining notes are on the crystal's structure and ground state.", "The crystal lies 146 meV per atom above another structure of this formula, one from Alexandria in space group Cmcm.", "Without a U, r²SCAN may turn an insulating nitride with moments into a metal: in our tests HSE06 opened a gap of over 0.3 eV in 12 of 40 such metals."]}}